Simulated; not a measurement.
{"defect": "interstitial H", "place": "1.5 Å into the amorphous SiO₂ from interface 1, the metal face, (0001), of Al₀.₂₅Ga₀.₇₅N under SiO₂", "stack": "SiO₂ on the polar faces of Al₀.₂₅Ga₀.₇₅N", "series": ["interstitial H in a stack of SiO₂ on the polar faces of Al₀.₂₅Ga₀.₇₅N, by its depth at interface 1, the metal face, (0001), of Al₀.₂₅Ga₀.₇₅N under SiO₂"], "model": "The clean cell has 266 atoms and is 11.5 × 11.5 Å in the plane. It repeats 12 Å of Al₀.₂₅Ga₀.₇₅N and 13 Å of amorphous SiO₂, with no vacuum. In the plane the Al₀.₂₅Ga₀.₇₅N has r²SCAN's lattice constant of GaN (a = 3.184 Å). About a quarter of each plane's cations are Al, at random, but its band edges are an ordered alloy's. The film is one small, fully bonded network of about 2.3 g/cm³, which stands in for the glass. Interface 1 has nine Ga–O and three Al–O bonds to the film. Interface 2 has seven N–Si and four N–Ga bonds to the film, with four Ga atoms in the film beside it. Both faces' bonding was chosen by counting electrons, to fill every bond and to offset the crystal's polarisation. The cell has one threefold Al atom and three threefold O atoms. The cell began with the bonds of a model of SiO₂ on the polar faces of GaN. That is one of 48 networks that were annealed by switching bonds under a model of springs, with six H atoms on chosen sorts of site. The learned potential PET-MAD relaxed the lowest, and r²SCAN chose among eight for a low energy, a clean gap, a small field in the channel and a usual density. The cell was aged until 47 anneals and pushes with PET-MAD proposed nothing that r²SCAN put 0.01 eV lower. r²SCAN then relaxed its atoms and its period. A real interface has many local structures, and this is only one.", "method": "Plane-wave PAW DFT in our DFT code, with waves that fade out about a cutoff of 510 eV and end at 561, the one k-point (¼, ¼, ¼) and 0.01 eV of Gaussian smearing. The meta-GGA r²SCAN and the screened hybrid HSE06 each relaxed all the atoms, at a fixed lattice. The learned potential PET-MAD, which knows no charge, relaxed 74 starts near this site and proposed 26 forms. Rough neutral single points, and then the relaxed states' orbitals, suggested which charges could be stable with the Fermi level between about -1.0 and 5.3 eV on HSE06's scale below. No charge past ±4 was tried, nor past ±2 in a cell that differs from the clean one only by an O atom or an added H. r²SCAN relaxed the likeliest forms, and some that were built by rule, with the charge +1, 0 or −1. In each charge that it held, it also relaxed any new form among the lowest two that another learned potential found from those forms and 32 or more distortions. That search had two rounds, whose starts and forms are counted together, repeats included. The second had more and other distortions, and handed up to twice as many forms to r²SCAN. HSE06 relaxed the lowest of them and further starts, with the charge +1, 0 or −1. Each charge's lowest state was then solved again, in every functional, with a free spin and a search for lower electronic states. A charge counts only if it stays at the defect. Its periodic images are removed by this study's own solution of Komsa and Pasquarello's model, with a Gaussian charge and a fitted dipole between layers of calculated permittivity, lined up at the far atoms. As a check, HSE06 relaxed each state again in a cell of twice the area, without that search. A layer's band edges are calculated apart, in the same functional on a k-mesh, and lined up by the potential at its inner atoms. They are the bulk material's, and lack a thin layer's confinement, though a monolayer's are those of the lone sheet. A crystal's have r²SCAN's shift from spin–orbit coupling, which nothing else has, and a glass's lie in the tails of its bands. No energy has vibrations or temperature.", "known_errors": "Against 10 measured levels of dangling bonds at Si and SiC under SiO₂, HSE06 was 0.58 eV off on average (28% of the gap). That failed our check, as it did no better between like cases than predicting no change. On Si its +1/0 levels were on average 0.31 eV too low (28%), and its 0/−1 levels 0.13 eV too high (12%). On SiC those of a C adatom over a second-layer C, which may not be the measured centre, were 2.01 eV too high (62%). On the hollow site, which was tried afterwards, its +1/0 level was 0.43 eV too low (13%), and its 0/−1 level 0.92 eV too high (28%). Against 46 measured levels of main-group defects in bulk crystals, placed in the middle of such stacks' channels, HSE06 gave a value for 43, and was 0.13 eV off on average (7% of the gap). That missed our marks, but beat predicting no change between like cases. Against 24 measured levels of transition metals placed likewise, HSE06 was 0.18 eV off on average (13% of the gap). That passed our check. Against 9 measured levels in insulators, which are less surely assigned, HSE06 gave a value for 7, and was 0.54 eV off on average (8% of the insulator's calculated gap), mostly too low. That missed our marks, but beat predicting no change between like cases. Against 36 measured valence offsets at insulators, HSE06 was 0.73 eV off on average (36% of their size), mostly too low. That missed our marks, but beat predicting no change between like cases. HSE06's isotropic hyperfine couplings were a median of 22% from 9 measured ones. That missed our marks, but beat predicting no change between like cases. This stack's HSE06 barrier for holes from Al₀.₂₅Ga₀.₇₅N into amorphous SiO₂, at its (0001) face, is 2.27 eV (70%) under one laboratory's measurement. A 4×4 k-mesh moved r²SCAN's formation energies of seven defects by up to 0.03 eV (about 1%) in a stack on Si that is 12 Å wide, and a Si vacancy's by 0.18 eV (about 5%) in one of 11 Å. The search for forms had one round unless the method says two, and it can miss a lower one, above all in a glass. After one round, a harder search put some charge over 0.1 eV lower in r²SCAN in 18 of 70 random defects, by 0.55 eV on average (19% of those formation energies) and up to 1.3. After two, a third round did so in 8 of 50 others, by 0.47 eV on average (23% of those formation energies) and up to 1.0. A state with fewer than two unpaired electrons had our DFT code's light search for lower electronic states, and its standard one lowered none of 180 such states. In 139 defects, VASP's r²SCAN levels on the same structures differed by 0.02 eV on average (0.8% of the first layer's HSE06 gap).", "notes": ["In HSE06's charge 0 the H is no atom or hydride, but still a proton on an anion, and each electron beyond charge +1 lies on the stack's own atoms beside it.", "The defect may have further levels in its own layer's wider gap, since a charge whose orbital lies in the bands of Al₀.₂₅Ga₀.₇₅N can't be kept on it here."], "conventions": "Edges, levels and orbitals count from each functional's own valence edge of Al₀.₂₅Ga₀.₇₅N, where that layer comes nearest to the defect. A formation energy has the Fermi level there, and exchanges atoms with H₂ molecules. Atoms keep their numbers in the clean stack. The near atoms' places count from the defect's centre, with z across the layers. Each is at its periodic image nearest that, so a bond may cross the cell's edge. An IAO charge is an atom's charge in our DFT code's intrinsic atomic orbitals. A distortion includes any shift of whole layers against each other, which so small a cell can exaggerate.", "band_edges_eV": {"HSE06": {"Al₀.₂₅Ga₀.₇₅N": {"valence": 0.0, "conduction": 3.72}, "amorphous SiO₂": {"valence": -1.0, "conduction": 6.47}}, "HISS": {"Al₀.₂₅Ga₀.₇₅N": {"valence": 0.0, "conduction": 4.6}, "amorphous SiO₂": {"valence": -1.26, "conduction": 7.28}}, "TASK": {"Al₀.₂₅Ga₀.₇₅N": {"valence": 0.0, "conduction": 3.68}, "amorphous SiO₂": {"valence": -0.9, "conduction": 7.6}}, "r²SCAN": {"Al₀.₂₅Ga₀.₇₅N": {"valence": 0.0, "conduction": 2.9}, "amorphous SiO₂": {"valence": -0.74, "conduction": 5.62}}, "G₀W₀ from HSE06, in the bulk crystal, on HSE06's scale, with no like correction to the defect's levels": {"known_error": "G₀W₀'s edges aren't shown to be better than the hybrids'. It has no vertex terms or vibrations, its gap of Si is 1.41 eV, or 26% over the 1.12 measured at room temperature, and a start from r²SCAN made seven crystals' gaps 6 to 15% narrower.", "Al₀.₂₅Ga₀.₇₅N": {"valence": -0.83, "conduction": 3.65}}}, "lowest held charges as the Fermi level rises through the gap of Al₀.₂₅Ga₀.₇₅N": {"HSE06": ["+1", "−1"], "HISS": ["+1", "−1"], "TASK": ["+1", "−1"], "r²SCAN": ["+1", "−1"]}, "charge_states": [{"charge": "+1", "in_HSE06": {"net_spin_moment_mu_B": 0, "atoms": [{"atom": "H267", "bonds_angstrom": {"O153": 0.974}, "iao_charge": 0.43}, {"atom": "Al144", "bonds_angstrom": {"N131": 1.828, "N132": 1.836, "N126": 1.843}, "bond_angles_degrees": [116.1, 117.8, 119.9], "iao_charge": 1.2, "iao_charge_in_the_clean_stack": 1.19}, {"atom": "O154", "bonds_angstrom": {"Si178": 1.628, "Ga142": 1.846}, "bond_angles_degrees": [150.1], "iao_charge": -0.89, "iao_charge_in_the_clean_stack": -0.86}, {"atom": "Ga150", "bonds_angstrom": {"N134": 1.877, "N135": 1.883, "N129": 1.888}, "bond_angles_degrees": [115.6, 116.2, 119.9], "iao_charge": 0.94, "iao_charge_in_the_clean_stack": 0.94}, {"atom": "O243", "bonds_angstrom": {"Si185": 1.623, "Si204": 1.693}, "bond_angles_degrees": [139.4], "iao_charge": -0.89, "iao_charge_in_the_clean_stack": -0.83}], "new_bonds_angstrom": {"O153–H267": 0.97}, "broken_bonds_angstrom": {"Al144–O154": 3.48, "Ga150–O243": 3.04}, "largest_move_of_a_host_atom_angstrom": {"within 5 Å": 1.16, "beyond": 0.48}, "included_correction_for_periodic_images_eV": 0.1, "near_atoms_angstrom": {"H267": [-0.07, -0.66, -0.04], "O153": [-0.74, -0.16, -0.53], "Si185": [-2.26, 0.05, 0.36], "Al136": [-0.29, 0.59, -2.26], "O228": [-1.72, 0.56, 1.77], "O154": [1.2, -2.48, -0.29], "N121": [1.15, -0.56, -2.73], "O226": [0.18, 2.39, 1.92], "Ga142": [0.76, -2.38, -2.08], "O238": [-3.02, 1.1, -0.55], "O243": [-3.0, -1.39, 0.43], "Si189": [-1.38, 2.09, 2.27], "N129": [-1.99, 0.18, -2.91], "H156": [1.97, 2.88, -0.63], "O266": [2.73, 1.86, 1.32], "N122": [0.15, 2.36, -2.77], "Ga137": [2.98, 0.06, -2.25], "Si178": [2.14, -3.06, 0.9], "Ga150": [-2.41, -1.62, -2.54], "O223": [1.4, -2.96, 2.31], "N135": [-1.02, -2.87, -2.77], "Si204": [-4.56, -2.04, 0.35], "N126": [2.04, -3.7, -2.8], "N132": [4.17, -1.37, -2.8], "N134": [-4.18, -2.13, -2.9], "Al144": [3.78, -3.14, -2.53], "N131": [5.07, -4.41, -2.77]}}, "change of HSE06's formation energy in a cell of twice the area, eV": 0.15, "higher_forms_without_the_electronic_search": {"HSE06": [{"eV_higher": 0.09, "net_spin_moment_mu_B": 0, "new_bonds_angstrom": {"Al144–O261": 2.01, "Ga150–O153": 1.98, "O153–H267": 0.97}, "broken_bonds_angstrom": {"Al136–O153": 3.45, "Al144–O154": 3.76, "Ga150–O243": 3.53}}], "r²SCAN": [{"eV_higher": 0.08, "net_spin_moment_mu_B": 0, "new_bonds_angstrom": {"O154–H267": 0.98}, "broken_bonds_angstrom": {"Al144–O154": 3.6, "Ga150–O243": 2.82}}, {"eV_higher": 0.11, "net_spin_moment_mu_B": 0, "new_bonds_angstrom": {"Ga150–O153": 2.02, "O153–H267": 0.98}, "broken_bonds_angstrom": {"Al136–O153": 3.2, "Al144–O154": 3.66, "Ga150–O243": 3.59}}, {"eV_higher": 0.23, "net_spin_moment_mu_B": 0, "new_bonds_angstrom": {"O153–H267": 0.97}}, {"eV_higher": 0.41, "net_spin_moment_mu_B": 0, "new_bonds_angstrom": {"O243–H267": 0.98}, "broken_bonds_angstrom": {"Al144–O154": 3.37, "Ga150–O243": 3.19}}, {"eV_higher": 0.54, "net_spin_moment_mu_B": 0, "new_bonds_angstrom": {"O243–H267": 0.98}, "broken_bonds_angstrom": {"Ga150–O243": 3.16}}, {"eV_higher": 0.65, "net_spin_moment_mu_B": 0, "new_bonds_angstrom": {"O243–H267": 0.99}, "broken_bonds_angstrom": {"Ga150–O243": 3.55}}]}}, {"charge": "0", "calculated": "with carriers in a trap beside the site", "in_HSE06": {"net_spin_moment_mu_B": 1, "atoms": [{"atom": "H267", "bonds_angstrom": {"O153": 0.965}, "iao_charge": 0.44}, {"atom": "Ga142", "bonds_angstrom": {"N135": 1.99, "N126": 2.012, "N121": 2.05}, "bond_angles_degrees": [105.0, 105.8, 106.5], "iao_charge": 0.6, "iao_charge_in_the_clean_stack": 0.99}, {"atom": "Ga137", "bonds_angstrom": {"N124": 1.878, "N132": 1.893, "N121": 1.91}, "bond_angles_degrees": [113.3, 114.5, 122.0], "iao_charge": 0.96, "iao_charge_in_the_clean_stack": 0.98}, {"atom": "O151", "bonds_angstrom": {"Si191": 1.608, "Ga140": 1.852}, "bond_angles_degrees": [137.8], "iao_charge": -0.86, "iao_charge_in_the_clean_stack": -0.82}, {"atom": "O154", "bonds_angstrom": {"Si178": 1.62, "Al144": 1.76}, "bond_angles_degrees": [151.6], "iao_charge": -0.92, "iao_charge_in_the_clean_stack": -0.86}, {"atom": "Ga150", "bonds_angstrom": {"N135": 1.876, "N134": 1.882, "N129": 1.907}, "bond_angles_degrees": [114.4, 115.0, 116.2], "iao_charge": 0.93, "iao_charge_in_the_clean_stack": 0.94}, {"atom": "O243", "bonds_angstrom": {"Si185": 1.639, "Si204": 1.721}, "bond_angles_degrees": [135.8], "iao_charge": -0.87, "iao_charge_in_the_clean_stack": -0.83}], "new_bonds_angstrom": {"O153–H267": 0.96}, "broken_bonds_angstrom": {"Ga137–O151": 2.8, "Ga142–O154": 2.81, "Ga150–O243": 2.61}, "largest_move_of_a_host_atom_angstrom": {"within 5 Å": 0.76, "beyond": 0.86}, "hirshfeld_spins": {"Ga142": 0.53}, "hyperfine_couplings_MHz": [{"atom": "Ga142", "isotope": "Ga-69", "isotropic": 3865.4, "principal_values": [3770.1, 3772.0, 4054.0]}, {"atom": "N135", "isotope": "N-14", "isotropic": 37.4, "principal_values": [33.6, 33.8, 44.8]}, {"atom": "O154", "isotope": "O-17", "isotropic": -33.4, "principal_values": [-44.0, -28.1, -28.0]}, {"atom": "N121", "isotope": "N-14", "isotropic": 36.7, "principal_values": [33.0, 33.2, 43.9]}], "localised_orbitals": [{"eV": 2.29, "spin": "up", "filling": 1.0, "share_on_the_near_atoms": 0.65, "largest_shares": {"Ga142": 0.49, "N135": 0.09, "N121": 0.08}}, {"eV": 4.14, "spin": "down", "filling": 0.0, "share_on_the_near_atoms": 0.39, "largest_shares": {"Ga142": 0.2, "N121": 0.05, "Ga137": 0.05, "N135": 0.04}}], "included_correction_for_periodic_images_eV": 0.0, "near_atoms_angstrom": {"H267": [0.0, 0.0, 0.0], "O153": [-0.73, 0.16, -0.61], "Si185": [-2.26, 0.18, 0.24], "O228": [-1.67, 0.56, 1.68], "Al136": [-0.41, 0.64, -2.39], "O226": [0.38, 2.28, 1.86], "N121": [0.94, -0.56, -2.89], "O243": [-2.9, -1.32, 0.09], "Si189": [-1.18, 2.06, 2.21], "Ga142": [0.51, -2.4, -2.12], "H156": [1.82, 2.76, -0.61], "O238": [-3.13, 1.23, -0.56], "N129": [-2.14, 0.18, -2.92], "N122": [0.04, 2.39, -2.85], "O266": [2.96, 1.77, 1.42], "Ga137": [2.75, -0.03, -2.54], "O223": [1.38, -2.92, 1.97], "Ga150": [-2.6, -1.62, -2.49], "O154": [2.68, -3.26, -0.54], "N135": [-1.27, -2.88, -2.88], "Si178": [2.73, -3.21, 1.08], "O151": [4.38, 1.23, -0.66], "N124": [3.14, 1.75, -2.99], "Si191": [4.47, 1.44, 0.94], "Si204": [-4.47, -2.01, 0.25], "N126": [1.82, -3.69, -2.95], "N132": [4.0, -1.43, -2.79], "Al144": [3.45, -3.17, -2.12], "N134": [-4.37, -2.12, -2.93], "Ga140": [4.89, 2.14, -2.19]}}, "change of HSE06's formation energy in a cell of twice the area, eV": 0.02, "higher_forms_without_the_electronic_search": {"HSE06": [{"eV_higher": 0.2, "net_spin_moment_mu_B": 1, "new_bonds_angstrom": {"O153–H267": 0.97}, "broken_bonds_angstrom": {"Al144–O154": 3.49, "Ga150–O243": 3.06}}], "r²SCAN": [{"eV_higher": 0.09, "net_spin_moment_mu_B": 1, "new_bonds_angstrom": {"O153–H267": 0.97}, "broken_bonds_angstrom": {"Ga137–O151": 2.57, "Ga142–O154": 2.91, "Ga150–O243": 2.57}}, {"eV_higher": 0.17, "net_spin_moment_mu_B": 1, "new_bonds_angstrom": {"O153–H267": 0.98}, "broken_bonds_angstrom": {"Al144–O154": 3.48, "Ga150–O243": 3.06}}, {"eV_higher": 0.22, "net_spin_moment_mu_B": 1, "new_bonds_angstrom": {"H155–H267": 0.84}, "broken_bonds_angstrom": {"Ga142–O154": 2.56, "Ga149–H155": 2.04}}]}}, {"charge": "−1", "in_HSE06": {"net_spin_moment_mu_B": 0, "atoms": [{"atom": "H267", "bonds_angstrom": {"Ga149": 1.535}, "iao_charge": -0.09}, {"atom": "Ga137", "bonds_angstrom": {"N124": 1.884, "N132": 1.9, "N121": 1.901}, "bond_angles_degrees": [113.2, 115.2, 120.5], "iao_charge": 0.98, "iao_charge_in_the_clean_stack": 0.98}, {"atom": "O151", "bonds_angstrom": {"Si191": 1.605, "Ga140": 1.847}, "bond_angles_degrees": [138.8], "iao_charge": -0.86, "iao_charge_in_the_clean_stack": -0.82}, {"atom": "Ga142", "bonds_angstrom": {"H155": 1.533, "N135": 1.973, "N121": 2.011, "N126": 2.023}, "bond_angles_degrees": [105.4, 105.9, 106.0, 109.1, 114.6, 115.1], "iao_charge": 0.68, "iao_charge_in_the_clean_stack": 0.99}, {"atom": "O154", "bonds_angstrom": {"Si178": 1.612, "Al144": 1.741}, "bond_angles_degrees": [156.7], "iao_charge": -0.93, "iao_charge_in_the_clean_stack": -0.86}, {"atom": "Ga149", "bonds_angstrom": {"H267": 1.535, "N135": 1.984, "N133": 1.984, "N123": 2.019}, "bond_angles_degrees": [105.8, 106.4, 107.1, 107.7, 111.3, 117.9], "iao_charge": 0.66, "iao_charge_in_the_clean_stack": 0.67}, {"atom": "H155", "bonds_angstrom": {"Ga142": 1.533}, "iao_charge": -0.1, "iao_charge_in_the_clean_stack": -0.09}], "new_bonds_angstrom": {"Ga142–H155": 1.53, "Ga149–H267": 1.53}, "broken_bonds_angstrom": {"Ga137–O151": 2.82, "Ga142–O154": 2.98, "Ga149–H155": 3.43}, "largest_move_of_a_host_atom_angstrom": {"within 5 Å": 2.84, "beyond": 0.9}, "localised_orbitals": [{"eV": 0.33, "spin": "both", "filling": 1.0, "share_on_the_near_atoms": 0.72, "largest_shares": {"H267": 0.32, "N135": 0.11, "Ga149": 0.07, "N133": 0.07}}], "included_correction_for_periodic_images_eV": 0.15, "near_atoms_angstrom": {"O153": [-0.73, 0.18, -0.67], "Si185": [-2.13, 0.2, 0.11], "Al136": [-0.44, 0.62, -2.31], "O228": [-1.74, 0.52, 1.65], "H155": [0.37, -2.39, -0.58], "O226": [0.37, 2.25, 1.86], "N121": [0.91, -0.58, -2.91], "Si189": [-1.21, 1.98, 2.17], "O243": [-2.88, -1.33, -0.15], "Ga142": [0.45, -2.37, -2.11], "H156": [1.84, 2.82, -0.61], "O238": [-3.18, 1.22, -0.55], "N129": [-2.18, 0.18, -2.95], "Ga137": [2.7, -0.04, -2.53], "N122": [0.02, 2.39, -2.85], "O266": [2.96, 1.74, 1.44], "O223": [1.43, -2.95, 1.98], "N135": [-1.3, -2.86, -2.86], "O154": [2.78, -3.32, -0.51], "Si178": [2.78, -3.25, 1.1], "O151": [4.38, 1.23, -0.65], "N124": [3.11, 1.74, -2.98], "Si191": [4.47, 1.42, 0.94], "H267": [-1.51, -4.56, -0.6], "N126": [1.78, -3.67, -2.92], "N132": [3.97, -1.43, -2.8], "Al144": [3.44, -3.18, -2.12], "Ga149": [-1.71, -4.65, -2.11], "Ga140": [4.86, 2.13, -2.19], "N123": [-0.82, 5.56, -2.96], "N133": [-3.5, -5.19, -2.78]}}, "change of HSE06's formation energy in a cell of twice the area, eV": 0.06, "higher_forms_without_the_electronic_search": {"r²SCAN": [{"eV_higher": 0.68, "net_spin_moment_mu_B": 0, "new_bonds_angstrom": {"Si204–H267": 1.45}, "broken_bonds_angstrom": {"Al144–O154": 3.5, "Si204–O243": 3.16}}, {"eV_higher": 1.31, "net_spin_moment_mu_B": 0, "new_bonds_angstrom": {"Ga150–H267": 1.51}, "broken_bonds_angstrom": {"Ga150–O243": 3.26}}, {"eV_higher": 1.81, "net_spin_moment_mu_B": 0, "new_bonds_angstrom": {"O153–H267": 1.07}, "broken_bonds_angstrom": {"Ga137–O151": 2.83, "Ga142–O154": 2.86, "Ga150–O243": 2.78}}]}}], "agreement_of_the_functionals": {"formation_energies_of_one_sign": "3 of 3"}, "run_times": ["r²SCAN relaxation in our DFT code, 30 runs (266 to 267 atoms): 43 to 2,330 s each on 16 vCPUs (AMD EPYC, AMD EPYC 9755, Intel Xeon).", "search of the defect's forms with the learned potential PET-MAD, 2 runs (267 atoms): 354 to 469 s each on 16 vCPUs (AMD EPYC).", "r²SCAN single point with a search for lower states in our DFT code, 5 runs (266 to 267 atoms): 146 to 742 s each on 16 vCPUs (AMD EPYC, AMD EPYC 9755, Intel Xeon).", "r²SCAN rough single points on the proposed forms in our DFT code, 5 runs (267 atoms): 59 to 218 s each on 16 vCPUs (AMD EPYC, AMD EPYC 9755, Intel Xeon).", "relaxations with a learned potential, and not DFT, 6 runs (267 atoms): 9 to 19 s each on one shared H100.", "HSE06 relaxation in our DFT code, 4 runs (266 to 533 atoms): 25 to 122 s each on one H100.", "HSE06 single point with a search for lower states in our DFT code (266 atoms): 35 s on one H200.", "HSE06 relaxation in our DFT code, 4 runs (267 atoms): 494 to 1,052 s each on 16 vCPUs (AMD EPYC 9755, Intel Xeon, Intel Xeon 6975P-C).", "HSE06 relaxation in our DFT code, 2 runs (267 atoms): 773 to 1,108 s each on 32 vCPUs (AMD EPYC 9755).", "HSE06 single point with a search for lower states in our DFT code, 6 runs (267 atoms): 597 to 1,728 s each on 32 vCPUs (AMD EPYC, Intel Xeon).", "HISS single point with a search for lower states in our DFT code, 3 runs (267 atoms): 731 to 1,270 s each on 32 vCPUs (AMD EPYC, Intel Xeon).", "HISS single point with a search for lower states in our DFT code (266 atoms): 73 s on one H100.", "TASK single point with a search for lower states in our DFT code, 4 runs (266 to 267 atoms): 122 to 411 s each on 16 vCPUs (AMD EPYC, Intel Xeon).", "HSE06 relaxation in our DFT code (532 atoms): 41 s on one H200."]}